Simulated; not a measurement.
{"film": "amorphous Ga–Zn oxide (Ga:Zn = 5:1)", "defect": "one added H", "method": "Plane-wave PAW DFT in VASP 6.6.1, with the potentials In_d, Ga_d_GW, Zn, O and H, at 450 eV, in a periodic amorphous cell of about 72 metal atoms, made self-consistent at the one k-point (¼, ¼, ¼). Each run begins with a rough one in PBEsol, which in a charged cell gives a BRMIX warning, as it starts from neutral atoms. Every run is a single point at a structure that r²SCAN relaxed in our DFT code, in a cell that a learned potential had quenched. A defect's structure is a minimum from a search about one site. It needn't be the lowest there, nor its charge the stable one. The cell has one defect for about 100 O, and a uniform background cancels any charge. Its O are matched to the perfect film's by the least movement, which also names any vacant site, and a distance from the defect is from the nearest of that site and its H. r²SCAN and LAK are meta-GGAs, and HSE06 is a screened hybrid. A quadrupole coupling, as NMR sees it, is C_Q = eQV_zz/h, where V_zz is the largest principal value in size of the electric field gradient at the nucleus, with the atoms at rest and no spin. η is that tensor's asymmetry, from 0 to 1, and near 1 the sign of C_Q means little. Q is 2.85783 for ²H, −25.58 for ¹⁷O, 772 for ¹¹⁵In, 107 for ⁷¹Ga and 122 for ⁶⁷Zn, in mb (Pyykkö, Mol. Phys. 116, 1328, 2018), the last good to 8%. The cores are frozen, so their polarisation is left out. The atoms described are any H, any hydroxyl's O, the nearest metal to any H on metal and, where electrons are trapped, the nearby metal or pair of metals whose spheres gain most s electrons in r²SCAN. Beside an H, those must also match the metals that hold the electrons in our DFT code. If that leaves no O or no metal, the most changed one is added, which is that within 4 Å whose 1s level the defect moves most, up or down. In, Ga and Zn count as bonded to O within 2.65, 2.35 and 2.5 Å, and to H within 2.45, 2.2 and 2.25, and H to O within 1.3.", "film's_making": "The film is modelled by 8 cubic, periodic and stoichiometric cells of 174 atoms, with no surface and no hydrogen of their own. A learned potential cooled each from a melt, at 10 K/ps from 1,900 to 700 K, at no pressure. r²SCAN relaxed the cells to zero pressure, though a cube keeps a shear stress of about 1 GPa, and aged them: it put a vacancy (neutral, and +2) or a proton at each O, or a hydride beside each metal atom, relaxed, undid that and relaxed again, and kept any form that was over 0.04 eV lower with no O–O or metal–metal bond. A wider search can still find lower ones. A sputtered or ALD film isn't made so, and its structure may differ.", "known_errors": "Against PySCF's r²SCAN with all electrons in 11 small molecules, the gradients at In, Ga and Zn were on average 10 to 12% too small with the usual potentials, and 2 to 4% with semicore ones, which free the next s and p shells. With either they were about 4% too small at O, and 3% too large at H. In four cells of amorphous InGaZnO₄, semicore potentials raised In's by 10%, Ga's by 9% and Zn's by 4%. No value here is corrected for that. In five defects' cells with the usual potentials, a cutoff of 600 eV or four k-points moved an element's in r²SCAN by under 1% on average. No larger cell was tried, and no second code has repeated a film.", "lab_check": "Against seven measured couplings of Zn, Ga and O in crystalline oxides and hydroxides, r²SCAN's median miss was 20%, which misses our bar of 15%, LAK's 20% and HSE06's 18%. r²SCAN's were 20 to 26% too small at three Ga, 43% at the one Zn, and up to 17% too large at three O. With semicore potentials, which we tried afterwards, its median miss was 18%. We found none at In or H, or in a film.", "series": "Quadrupole couplings: added H atoms in amorphous Ga–Zn oxide (Ga:Zn = 5:1)", "cell": {"name": "cell 6, site 113", "atoms_with_no_defect": "Ga60 Zn12 O102", "side_Å": 12.78, "film's_density_g/cm³": 5.2}, "charge": "+1", "hydrogen_is": "a hydroxyl", "atoms_within_4_Å_of_the_defect_or_described_below,_by_their_numbers_in_this_cell,_xyz_in_Å": "H 174: 0.00 0.00 0.00; O 168: 0.19 0.62 -0.77; O 143: -0.43 -1.18 0.93; Ga 17: -1.42 1.60 -0.99; Zn 69: 1.71 1.82 -0.21; Zn 60: 0.18 -0.84 -2.40; Ga 24: 0.44 -2.52 -0.19; O 100: -1.99 1.61 0.76; Ga 38: -2.28 -0.02 1.55; Ga 0: 0.11 -1.00 2.68; O 131: -1.03 -2.20 -1.59; O 138: 1.69 -1.88 -1.51; O 79: 1.42 1.97 1.82; O 148: -2.55 0.59 -1.98; O 128: -1.20 0.22 3.10; O 156: 3.32 -0.27 0.27; O 89: -3.24 -1.11 0.39; O 132: 2.64 1.06 -2.02; O 113: 1.89 -0.66 2.88; O 86: 1.74 -2.92 1.21; Ga 59: 2.91 -1.59 1.57; Ga 30: -2.69 -2.39 -0.79; O 119: 0.24 0.58 -3.64; O 111: -0.95 3.18 -1.69", "nuclei": [{"nucleus": "²H of atom 174", "is": "a hydroxyl's H", "neighbours_(and_how_many_O_each_metal_has)": "nearest O at 1.007 and 1.56 Å; its O has Ga at 1.89 Å (4 O), Zn at 2.02 Å (4 O), Zn at 2.20 Å (5 O)", "C_Q_MHz": {"r²SCAN": 0.172, "LAK": 0.169, "HSE06": 0.173}, "η": {"r²SCAN": 0.04, "LAK": 0.04, "HSE06": 0.04}}, {"nucleus": "¹⁷O of atom 168", "is": "a hydroxyl's O", "neighbours_(and_how_many_O_each_metal_has)": "Ga at 1.89 Å (4 O), Zn at 2.02 Å (4 O), Zn at 2.20 Å (5 O); H at 1.007 Å", "from_the_defect_Å": 1.01, "in_the_perfect_film": "Ga at 1.81 Å (4 O), Zn at 1.88 Å (3 O), Zn at 1.96 Å (4 O)", "moved_from_there_Å": 0.15, "in_the_perfect_film_in_r²SCAN": {"C_Q_MHz": 5.33, "η": 0.3}, "C_Q_MHz": {"r²SCAN": -3.52, "LAK": -3.81, "HSE06": -3.57}, "η": {"r²SCAN": 0.62, "LAK": 0.55, "HSE06": 0.62}}, {"nucleus": "⁷¹Ga of atom 17", "is": "the most changed metal within 4 Å", "neighbours": "O at 1.80, 1.81, 1.84 and 1.89 Å; nearest metal Ga at 3.13 Å", "from_the_defect_Å": 2.36, "in_the_perfect_film": "O at 1.81, 1.82, 1.82 and 1.85 Å; nearest metal Zn at 3.00 Å", "moved_from_there_Å": 0.11, "in_the_perfect_film_in_r²SCAN": {"C_Q_MHz": -7.4, "η": 0.61}, "C_Q_MHz": {"r²SCAN": 17.2, "LAK": 17.3, "HSE06": 17.8}, "η": {"r²SCAN": 0.45, "LAK": 0.46, "HSE06": 0.46}}], "other_atoms_within_4_Å": {"columns": "the atom (and its neighbours), its distance from the defect in Å, C_Q in MHz in the perfect film in r²SCAN, the same here in r²SCAN, LAK and HSE06, and η here in r²SCAN", "rows": ["O 143 (Ga3) 1.56 5.82 -3.79 -3.57 -3.95 0.90", "Zn 69 (4 O, was 3 O) 2.50 36.9 25.0 25.5 25.2 0.68", "Zn 60 (5 O, was 4 O) 2.55 20.4 -25.4 -25.8 -26.4 0.20", "Ga 24 (5 O) 2.56 -5.3 -7.4 -7.5 -7.8 0.64", "O 100 (Ga3) 2.68 5.72 5.71 5.33 5.91 0.19", "Ga 38 (5 O) 2.75 -14.6 23.5 23.6 24.0 0.62", "Ga 0 (4 O) 2.86 11.9 12.1 12.0 12.5 0.33", "O 131 (Ga2Zn2) 2.90 3.66 3.74 3.56 3.86 0.69", "O 138 (Ga3Zn) 2.94 -3.21 -3.00 -2.88 -3.13 0.65", "O 79 (Ga2Zn) 3.03 5.77 5.77 5.38 5.99 0.24", "O 148 (Ga2Zn) 3.28 -3.71 -3.70 -3.45 -3.89 0.98", "O 128 (Ga3) 3.33 5.91 6.18 5.83 6.38 0.51", "O 156 (Ga3) 3.34 3.37 3.39 3.22 3.52 0.51", "O 89 (Ga3Zn) 3.45 -2.22 -2.83 -2.66 -2.97 0.63", "O 132 (Ga2Zn, was Ga3) 3.49 3.94 3.23 3.04 3.38 0.47", "O 113 (Ga3) 3.51 4.39 4.35 4.07 4.52 0.42", "O 86 (Ga3) 3.60 5.05 5.15 4.89 5.27 0.63", "Ga 59 (4 O) 3.67 -20.8 -19.8 -19.9 -20.5 0.56", "Ga 30 (4 O) 3.69 -12.8 12.7 12.7 13.1 0.96", "O 119 (Ga2Zn) 3.70 5.09 5.17 4.81 5.37 0.54", "O 111 (Ga3) 3.73 5.08 5.27 4.87 5.49 0.57"]}, "run_times": ["r²SCAN ground state, with core levels and field gradients, in VASP, 2 runs (174 to 175 atoms): 408 to 614 s each on 16 vCPUs (AMD EPYC).", "LAK ground state, with core levels and field gradients, in VASP (175 atoms): 521 s on 16 vCPUs (Intel Xeon).", "HSE06 ground state, with core levels and field gradients, in VASP (175 atoms): 3,508 s on 16 vCPUs (AMD EPYC)."]}